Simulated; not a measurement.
{"formula": "BaSrCu2O4", "space_group": "Amm2", "property": "dielectric response", "method": {"name": "r²SCAN finite displacements for the vibrations and the Born charges, by forces and Berry phases, and HSE06 perturbation theory for the electronic permittivity, at 0 K, in its magnetic order and averaged over that order's domains", "program": "dft", "known_error": "In our tests of this method on magnetic insulators in which HSE06 gave a value, most of them with a U, the electronic permittivity was typically 5% from the measured one (12 crystals, whose mean errors reached 10%), and the static one typically 7% (15, many measured at room temperature, whose mean errors reached 21%)."}, "notes": ["Perturbation theory here doesn't take r²SCAN with spin, so the electronic permittivity is HSE06's, on the same structure.", "The indices and the reflectance, at normal incidence, hold well below the gap and above the vibrations, and the polarisability is by Clausius and Mossotti's relation. A single permittivity is a mean over directions, and the single index and the reflectance follow from the mean electronic permittivity. The principal indices are listed lowest first, and the birefringence is their spread.", "Tensors have x along a and y in the plane of a and b, and a Born tensor is that of the atom at its site's listed position, with a row for each direction of the field. An element's sites are numbered in the structure's order.", "The listed frequencies are harmonic, at Γ and transverse, with each degenerate set given once. Stability away from Γ wasn't calculated.", "The static permittivity is for a cell that keeps its shape, so it leaves out any part from a piezoelectric strain.", "The remaining notes are on the crystal's structure and ground state.", "r²SCAN can choose the wrong magnetic order, or give one to a crystal that really has none."], "caution": "Some of these results are doubtful; see the notes after them.", "structure": {"cell": {"a": 3.974, "b": 3.785, "c": 16.406}, "sites": [["Ba", "2a", 0, 0, 0], ["Sr", "2b", 0.5, 0, 0.3319], ["Cu", "2a", 0, 0, 0.7288], ["Cu", "2b", 0.5, 0, 0.6064], ["O", "2a", 0, 0, 0.6151], ["O", "2a", 0, 0, 0.8427], ["O", "2b", 0.5, 0, 0.4887], ["O", "2b", 0.5, 0, 0.7226]], "relaxed_in": "r²SCAN", "starting_structure": "a calculated one from the Open Quantum Materials Database"}, "values": {"static_permittivity": 13.3, "electronic_permittivity": 4.27, "ionic_permittivity": 8.99, "refractive_index": 2.07, "principal_refractive_indices": [1.832, 2.037, 2.301], "birefringence": 0.469, "reflectance_below_the_gap": 0.121, "electronic_polarisability_Å3_per_formula_unit": 15.4, "static_permittivity_tensor": [[14.8, 0, 0], [0, 15.3, 0], [0, 0, 9.67]], "electronic_permittivity_tensor": [[5.3, 0, 0], [0, 3.36, 0], [0, 0, 4.15]], "born_charges_e": [{"site": "Ba", "mean": 2.78, "tensor": [[2.47, 0, 0], [0, 2.97, 0], [0, 0, 2.92]]}, {"site": "Sr", "mean": 2.56, "tensor": [[2.25, 0, 0], [0, 2.64, 0], [0, 0, 2.78]]}, {"site": "Cu1", "mean": 1.54, "tensor": [[2.66, 0, 0], [0, 0.12, 0], [0, 0, 1.85]]}, {"site": "Cu2", "mean": 1.57, "tensor": [[2.72, 0, 0], [0, 0.24, 0], [0, 0, 1.75]]}, {"site": "O1", "mean": -2.0, "tensor": [[-3.04, 0, 0], [0, -1.13, 0], [0, 0, -1.82]]}, {"site": "O2", "mean": -2.2, "tensor": [[-1.85, 0, 0], [0, -1.7, 0], [0, 0, -3.05]]}, {"site": "O3", "mean": -2.33, "tensor": [[-2.18, 0, 0], [0, -2.09, 0], [0, 0, -2.71]]}, {"site": "O4", "mean": -1.92, "tensor": [[-3.02, 0, 0], [0, -1.04, 0], [0, 0, -1.72]]}], "infrared_active_frequencies_cm-1": [71, 96, 102, 121, 141, 157, 163, 169, 197, 230, 240, 248, 273, 302, 303, 442, 459, 519, 525, 577, 591], "permittivity_that_each_adds": [0.51, 0.0, 1.96, 1.39, 0.39, 0.01, 0.39, 1.08, 0.02, 0.16, 0.05, 0.01, 0.5, 0.52, 0.39, 0.85, 0.43, 0.01, 0.09, 0.01, 0.21], "other_optical_frequencies_cm-1": [], "highest_polar_longitudinal_frequency_cm-1": 669}, "ground_state": {"method": "r²SCAN", "program": "dft", "energy_above_hull_meV_per_atom": 21, "magnetic_order": "antiferromagnetic"}, "notes_on_the_results": {"notes": ["Of the 8.99 that the ions add to the mean permittivity, 1.96 comes from the vibration at 102 cm⁻¹ (kinetic energy 46% Sr and 44% O), 1.39 from that at 121 cm⁻¹ (37% Cu, 35% Sr, 15% O and 12% Ba) and 1.08 from that at 169 cm⁻¹ (39% Cu, 24% Sr, 22% Ba and 16% O). The lowest vibration that adds 0.1 or more is at 71 cm⁻¹ (31% O, 29% Cu, 26% Ba and 14% Sr), and adds 0.51. The polar vibrations' mean frequency, weighted by what each adds and taken over inverse squares, is 136 cm⁻¹.", "The lowest optical vibration's kinetic energy is 31% O, 29% Cu, 26% Ba and 14% Sr, and the highest one's 76% O and 24% Cu.", "Where the gap without exact exchange is narrow or closed, as it is here, HSE06's electronic permittivity can be far off.", "Whether it has a gap depends on its magnetic state, since it is a metal in at least one other that was tried.", "For comparison, the crystal was relaxed again and calculated wholly in PBEsol, with a U of 7 eV on Cu. Its volume there is 1.6% smaller. Its gap on the k-mesh is then 1.20 eV. That gives a mean electronic permittivity of 6.95 and a static one of 17.3, with the lowest vibration at 67 cm⁻¹. That relaxation, and any run in PBEsol with phonons or Berry phases, count in this record's times, but not in its values.", "The remaining notes are on the crystal's structure and ground state.", "Without a U, the gap in r²SCAN of a compound with moments on an open d shell can be several times too narrow."]}, "run_times": {"this_property": ["r²SCAN finite-difference Γ-point phonons with their ground state (16 atoms, 96 k-points, spin-polarised): 9.6 min on 16 vCPUs (AMD EPYC).", "r²SCAN single point with Berry-phase polarisation, 49 runs (16 atoms, 245 k-points, spin-polarised): 31 to 79 s each on 16 vCPUs (AMD EPYC), summing to 50 min.", "HSE06 single point (16 atoms, 36 k-points, spin-polarised): 44 s on 16 vCPUs (AMD EPYC).", "HSE06 DFPT permittivity and Born charges with their ground state (16 atoms, 36 k-points, further k-points of its own for the field's response, spin-polarised): 8.7 min on 32 vCPUs (AMD EPYC).", "PBEsol+U single point, 4 runs (16 atoms, spin-polarised): from 12 s (24 k-points, light settings) to 28 s (50 k-points) on 4 vCPUs (AMD EPYC), summing to 77 s.", "PBEsol+U single point (16 atoms, 196 k-points, spin-polarised): 20 s on 16 vCPUs (AMD EPYC).", "PBEsol+U search for the lowest filling of the orbitals, 2 runs (16 atoms, 12 k-points, spin-polarised, light settings): 11 to 15 s each on 4 vCPUs (AMD EPYC).", "PBEsol+U relaxation (16 atoms, 50 k-points, spin-polarised, 6 steps): 17 s on 16 vCPUs (AMD EPYC).", "PBEsol+U single point with band energies, 3 runs (16 atoms, 196 k-points, spin-polarised): from 31 s (bands at 15 k-points) to 56 s (bands at 156 k-points) on 16 vCPUs (AMD EPYC), summing to 2.3 min.", "PBEsol+U DFPT Γ-point phonons, permittivity and Born charges with their ground state (16 atoms, 112 k-points, further k-points of its own for the field's response, spin-polarised): 5.6 min on 16 vCPUs (AMD EPYC).", "Together these used 23 vCPU-hours."]}}